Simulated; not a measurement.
{"formula": "CsRhF4", "space_group": "P-1", "property": "band gap under pressure", "method": {"name": "r²SCAN, from cells of slightly less and more volume with the shape and atoms relaxed, at 0 K", "program": "dft", "known_error": "In our tests of r²SCAN on nine mostly stiff crystals without moments, the gap's dE/d ln V was on average 1.0 eV from the measured one and its dE/dP 7 meV per GPa, though a soft crystal's error per GPa can be many times that."}, "notes": ["The remaining notes are on the crystal's structure and ground state.", "In our tests on compounds of Rh, Ir, Pd, Pt or Au with oxygen or a halogen, the gap in r²SCAN was typically 30 to 50% narrower than HSE06's, which may itself be too wide."], "caution": "Some of these results are doubtful; see the notes after them.", "structure": {"cell": {"a": 5.209, "b": 6.531, "c": 7.451, "alpha": 110.97, "beta": 109.7, "gamma": 91.5}, "sites": [["Cs", "2i", 0.1053, 0.1803, 0.3634], ["Rh", "2i", 0.3055, 0.5939, 0.1083], ["F", "2i", 0.0503, 0.2921, 0.9745], ["F", "2i", 0.2725, 0.6374, 0.3704], ["F", "2i", 0.3514, 0.5409, 0.8334], ["F", "2i", 0.4707, 0.1145, 0.7662]], "relaxed_in": "r²SCAN", "starting_structure": "a guess, made by putting other elements into another crystal's structure, and relaxing or resizing it with learned potentials"}, "values": {"gap_slope_with_pressure_meV_per_GPa": 16.5, "gap_slope_with_log_volume_eV": -0.33, "least_direct_gap_slope_with_log_volume_eV": -0.33, "hydrostatic_bulk_modulus_GPa": 20.1}, "ground_state": {"method": "r²SCAN", "program": "dft", "energy_above_hull_meV_per_atom": 0, "band_gap_eV": 2.22, "magnetic_order": "none"}, "notes_on_the_results": {"notes": ["With 2% less and more volume (steps of 0.02 in ln V), and the shape and atoms relaxed, the pressure changes by +0.43 and −0.38 GPa, which is a bulk modulus of 20.1 GPa. Each 1% of volume changes a by 0.13%, b by 0.67% and c by 0.27%, and the angles too.", "The r²SCAN gap changes by +7 meV when squeezed and by −6 meV when stretched, so dE/d ln V is −0.33 eV and dE/dP is 16.5 meV per GPa.", "The gap stays direct, so the least direct gap has nearly the same slope.", "A slope of under 1 eV in the volume is within the method's error, so even its sign is unsure."]}, "run_times": {"this_property": ["r²SCAN relaxation in a fixed cell, 11 runs (12 atoms, 180 k-points): from 17 s (3 steps) to 30 s (4 steps) on 16 vCPUs (Intel Xeon), summing to 4.4 min.", "r²SCAN single point with band energies, 3 runs (12 atoms, 45 k-points, bands at 81 k-points): 8 to 15 s each on 16 vCPUs (Intel Xeon), summing to 31 s.", "Together these used 78 vCPU-minutes."]}}